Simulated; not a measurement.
{"formula": "BaGe2S5", "space_group": "Fd-3m", "property": "surface energy and band edges", "of": {"face": "(1 0 0)", "termination": "S, with 2 S (out of Ge2S2) at 0.12 Å, half a plane of Ba at 0.75 Å, 2 Ge (out of Ge2S2) at 1.36 Å and 4 S at 2.61 Å beneath it as cut"}, "method": {"name": "r²SCAN+rVV10 on a slab, with HSE06 for the band edges that are marked so", "program": "dft", "known_error": "In our tests on ten faces, ionisation energies were on average 0.4 eV off in HSE06 and 0.8 in r²SCAN, and up to 1.1 and 1.7 too low (MgO), and seven faces' affinities 0.3 and 0.4 eV off on average, and up to 0.9 and 1.2; the surface energy is untested."}, "notes": ["The band edges are the crystal's own, and leave out the face's states in the gap.", "The cut isn't flat, but goes round some atoms.", "The cut breaks 9.0 Ba–S (3.23 Å) bonds per nm², besides 9.0 Ba–S (3.99 Å) contacts, for the two new faces together.", "The slab is bare and stoichiometric. A learned potential (PET-OMat) chose its cut and starting positions, from which r²SCAN+rVV10 relaxed it, with its middle held. A reconstruction may have been missed.", "The remaining notes are on the crystal's structure and ground state.", "The gap in r²SCAN+rVV10 is typically 20 to 30% too narrow, by our tests."], "caution": "Some of these results are doubtful; see the notes after them.", "values": {"surface_energy_J_per_m2": 0.49, "ionisation_energy_eV": 7.0, "electron_affinity_eV": 4.38, "ionisation_energy_hse06_eV": 7.46, "electron_affinity_hse06_eV": 4.1, "gap_at_face_eV": 1.68, "filled_surface_states_above_valence_top_eV": 0.95, "tensile_surface_stress_averaged_over_directions_N_per_m": 0.3, "outer_atoms_move_out_from_slab_middle_A": {"S": 0.04}}, "structure": {"origin_choice": 2, "cell": {"a": 14.936}, "sites": [["Ba", "16c", 0, 0, 0], ["Ge", "32e", 0.2913, 0.2913, 0.2913], ["S", "32e", 0.2083, 0.2083, 0.2083], ["S", "48f", 0.4501, 0.125, 0.125]], "relaxed_in": "r²SCAN+rVV10", "starting_structure": "a measured one from the Crystallography Open Database", "slab": {"atoms": 96, "thickness_A": 22.4, "surface_cell": {"a": 10.56, "b": 10.56, "gamma": 90.0}}}, "ground_state": {"method": "r²SCAN+rVV10", "program": "dft", "energy_above_hull_meV_per_atom": 0, "magnetic_order": "none"}, "notes_on_the_results": {"notes": ["Relaxing moves Ba atoms by up to 1.0 Å, so the values are of a face that has rearranged, and may no longer end as it was cut."]}, "run_times": {"this_property": ["The learned potential PET-OMat, first guess at the structure, which DFT may not use (32 atoms): 11 s on 4 vCPUs (AMD EPYC).", "The learned potential PET-OMat, screening and relaxations of candidate slabs, 4 runs: from 4.2 min (at most 128 atoms, 1 face) to 7.7 min (at most 200 atoms, 2 faces) on 16 vCPUs, summing to 23 min.", "r²SCAN+rVV10 relaxation in a fixed cell, 5 runs (cell with vacuum): from 53 s (64 atoms, 4 k-points, 5 steps) to 3.8 min (192 atoms, 2 k-points, 6 steps) on 16 vCPUs (AMD EPYC), summing to 9.8 min.", "r²SCAN+rVV10 single point, 12 runs: from 22 s (64 atoms, 12 k-points) to 3.8 min (96 atoms, 24 k-points, cell with vacuum) on 16 vCPUs (AMD EPYC), summing to 19 min.", "r²SCAN+rVV10 single point, 2 runs (32 atoms): 25 s (16 k-points) and 39 s (20 k-points) on 4 vCPUs (AMD EPYC).", "r²SCAN+rVV10 single point with band energies, 2 runs (4 k-points, cell with vacuum): 2.5 min (96 atoms, bands at 12 k-points) and 11 min (192 atoms, bands at 10 k-points) on 16 vCPUs (AMD EPYC).", "r²SCAN+rVV10 single point with band energies, 2 runs (32 atoms, bands at 1 k-point): 15 s (16 k-points) and 15 s (2×2×2 k-mesh) on 4 vCPUs (AMD EPYC).", "HSE06 single point with band energies (32 atoms, 16 k-points, bands at 1 k-point): 34 s on 32 vCPUs (AMD EPYC).", "HSE06 single point (64 atoms, 4 k-points, cell with vacuum): 4.0 min on 16 vCPUs (AMD EPYC).", "Together these used 19 vCPU-hours.", "These runs were for 4 cuts of its faces together."]}}